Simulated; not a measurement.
{"material": "amorphous SiO₂/largely crystalline HfO₂ with an oxide layer of 75% Ba and 25% Yb", "family": "dipole layers between amorphous silica and largely crystalline hafnia", "design": {"dopant": "Yb", "codopant": "Ba", "share": 75}, "added_cations_1e14_per_cm2": {"Ba": 5.44, "Yb": 1.81}, "method": "Learned potentials made this structure. NEP89 quenched the two films, and PET-MAD relaxed them, and then, with every mass set to 25 u, melted the middle of the stack at 5000 K, held it at 3200 K for 4.5 ps, cooled it to 1400 K in 9 ps and then to 100 K, and relaxed it. r²SCAN in VASP at 420 eV (PAW, Γ point, dipole correction) then relaxed it for up to 12 steps, towards 0.12 eV/Å. Atoms tagged 0 stayed where the potentials put them, and those tagged 2 moved as one body. A threshold shift is the vacuum step of a blank, which is the same stack with a layer of HfO₂, less this stack's. The learned potential is poor for open 4f shells, so it melted Lu in place of Yb, and only the DFT relaxation tells the two apart. There Yb is trivalent, with its 4f electrons held in the core, so their levels are left out of the gap. Our DFT code has no PAW file of Eu, Gd or Yb with 4f in the core, so VASP calculated these cells. The undoped ones are our DFT code's.", "check_against_measurements": "This method missed its check: for six elements, differences between mean shifts were 0.32 V off, where 0.25 was allowed and predicting no change gives 0.44. That supports a large change's direction, and not its size. The other quantities are unchecked. No measured shift was compared for Ba. No measured shift was compared for Yb.", "limits": "There is no silicon channel, gate metal or fixed charge, and the layer was put at the interface by hand. The potentials have no explicit long-range electrostatics. PET-MAD's energies favour large dipoles more than r²SCAN's do, so it probably exaggerates differences between layers. The slab's free faces can set its gap. The melt's height is fixed by an assumed volume for each oxide, which the added thickness mostly repeats.", "note": "This is one small glass. Its step scatters from glass to glass by 0.6 to 1.2 V, depending on the layer, so only the mean of many is a prediction. A state's shares are of its weight inside VASP's PAW spheres, and another division would give other shares.", "zero_of_the_shifts": "The blank only adds HfO₂ to HfO₂, which should shift nothing, yet its vacuum step lies 0.26 ± 0.05 V from that of the stack with no layer, for an unknown cause. So the zero of these shifts is unsure by about that much, and those from the blank were mostly more negative than the measured ones.", "threshold_shift_of_all_cells_V": {"mean": -1.179, "standard_error": 0.086, "cells": 127, "mean_from_the_stack_with_no_layer": -0.911}, "r2SCAN": {"vacuum_step_hafnia_less_silica_eV": 0.577, "slab_gap_eV": 3.538, "highest_filled_state_shares": {"O": 0.94, "Si": 0.0, "Hf": 0.05, "Ba": 0.0, "Yb": 0.0}, "lowest_empty_state_shares": {"O": 0.6, "Si": 0.25, "Hf": 0.0, "Ba": 0.13, "Yb": 0.01}, "threshold_shift_V": -1.872, "largest_force_left_eV_per_angstrom": 0.252, "dopants": {"Ba": {"effective_coordination_number": 5.45, "oxygen_bond_angstrom": 2.708, "share_of_its_oxygens_on_Si": 0.65, "share_of_its_oxygens_on_Hf": 0.45}, "Yb": {"effective_coordination_number": 5.4, "oxygen_bond_angstrom": 2.19, "share_of_its_oxygens_on_Si": 0.56, "share_of_its_oxygens_on_Hf": 0.44}}, "Si_O_Si_bridges": 40, "oxygens_on_one_Si": 16, "O_O_bonds": 0}, "structure_from_the_learned_potentials": {"cell_angstrom": [10.5, 10.5, 30.0], "elements": "O O Si O O O O Si O O O Si O O O Si O Si Si O O O O O O O Si O Si Si O O O Si O O Si O Si O Si O O O O Si O O Si O Si O O O O Si O O Si O O Si Si O O Si Si O Si Si O O O O Hf O O O O O O O O O Hf Hf O Hf Hf O O Hf O Hf O O O Hf O Hf Hf O O O O O O Hf Hf O O O Hf Hf O O Hf O Hf O O Hf O O O Hf O O O O Hf Hf O Hf O O O Hf O O O O Hf Hf O Ba Ba Yb O O O Ba Ba O Yb O O O O Ba Ba", "tags": "10001001100001100100101100100110101011111001100111110011100001001111001122121112221222121112211211212121222122111212121122221221111222112111212111111111111111111", "positions_angstrom": [[6.295, 8.988, 10.179], [10.329, 9.98, 5.716], [3.38, 1.358, 6.419], [6.757, 5.049, 8.613], [0.939, 9.301, 10.089], [6.169, 8.656, 5.915], [4.841, 9.188, 8.098], [2.957, 7.284, 13.284], [9.838, 1.434, 13.208], [3.032, 5.545, 5.49], [8.821, 7.913, 5.792], [7.364, 7.682, 6.459], [7.902, 3.769, 6.644], [8.249, 7.249, 10.65], [3.525, 2.04, 10.928], [0.332, 0.782, 6.534], [10.494, 8.426, 7.824], [4.223, 2.04, 9.455], [10.331, 9.633, 8.913], [9.469, 2.91, 8.64], [9.7, 3.485, 11.383], [4.723, 3.605, 9.24], [5.634, 5.406, 10.869], [5.406, 0.895, 9.575], [10.488, 4.592, 6.936], [1.016, 7.548, 5.525], [8.857, 2.659, 10.177], [3.54, 8.05, 6.153], [9.413, 3.357, 7.079], [5.258, 5.124, 12.458], [0.2, 3.172, 16.501], [0.295, 0.471, 8.137], [8.801, 1.175, 10.634], [10.304, 8.426, 6.194], [3.582, 9.637, 10.377], [1.853, 0.997, 6.098], [2.138, 9.446, 11.182], [7.301, 3.272, 10.332], [4.257, 2.094, 12.48], [7.288, 5.202, 15.752], [0.496, 0.26, 13.571], [9.912, 2.078, 6.212], [6.963, 6.157, 6.155], [8.506, 3.828, 13.672], [1.136, 4.995, 9.481], [3.625, 4.202, 6.257], [1.872, 6.428, 7.656], [3.913, 8.187, 14.138], [7.733, 8.277, 9.588], [2.389, 7.931, 11.788], [6.146, 4.244, 9.836], [1.617, 10.448, 12.352], [3.558, 1.579, 8.026], [3.666, 2.724, 5.567], [5.256, 0.886, 12.715], [5.02, 9.822, 9.582], [3.856, 5.961, 12.667], [4.324, 0.111, 5.952], [2.386, 6.914, 6.172], [5.187, 4.408, 6.624], [7.48, 7.823, 8.058], [9.824, 3.092, 13.009], [4.714, 9.126, 6.496], [2.556, 3.998, 7.48], [10.155, 9.441, 13.953], [0.746, 4.679, 16.844], [7.845, 5.251, 14.258], [3.217, 2.305, 13.698], [6.7, 4.818, 7.001], [1.29, 4.928, 7.892], [10.262, 5.843, 16.426], [8.823, 9.496, 9.446], [6.411, 5.671, 24.445], [1.161, 8.425, 22.685], [2.811, 3.106, 18.535], [1.152, 5.698, 22.493], [0.996, 2.025, 18.822], [9.875, 1.806, 20.726], [4.184, 4.576, 18.569], [4.665, 8.427, 22.673], [4.663, 0.452, 22.488], [6.411, 0.421, 24.441], [2.191, 4.688, 16.085], [2.908, 5.673, 24.439], [9.914, 9.545, 22.982], [8.159, 1.708, 24.078], [2.77, 4.451, 20.798], [8.16, 6.957, 24.075], [1.156, 0.641, 20.345], [3.231, 1.778, 19.943], [1.244, 0.83, 14.896], [4.661, 1.71, 24.071], [4.66, 3.176, 22.682], [4.812, 0.589, 20.397], [6.41, 4.966, 20.776], [9.911, 8.11, 24.51], [1.094, 9.819, 18.806], [8.114, 0.749, 20.293], [6.409, 8.113, 24.497], [4.503, 5.611, 20.28], [4.66, 6.962, 24.066], [8.213, 9.843, 18.807], [6.408, 2.862, 24.506], [9.955, 6.999, 20.648], [1.157, 3.173, 22.682], [9.908, 5.668, 24.445], [8.167, 8.422, 22.684], [9.93, 8.462, 19.179], [9.906, 4.292, 22.975], [9.907, 2.86, 24.502], [4.989, 7.278, 19.225], [9.957, 4.465, 20.834], [8.285, 5.734, 20.39], [2.907, 4.293, 22.975], [9.976, 9.775, 20.809], [2.914, 8.112, 24.496], [2.848, 8.47, 19.058], [9.914, 0.42, 24.454], [9.86, 3.17, 19.182], [3.056, 2.199, 16.772], [2.908, 2.861, 24.502], [2.914, 9.545, 22.971], [8.166, 0.446, 22.497], [4.662, 5.697, 22.489], [7.934, 7.317, 19.21], [1.159, 1.709, 24.074], [2.915, 0.421, 24.439], [6.428, 9.667, 20.815], [4.761, 9.996, 18.676], [1.136, 7.303, 18.851], [1.931, 2.813, 15.135], [6.411, 4.294, 22.976], [8.157, 3.169, 22.682], [1.158, 6.959, 24.074], [6.375, 1.748, 20.35], [8.674, 4.84, 18.633], [8.158, 5.696, 22.493], [1.202, 5.896, 20.345], [3.169, 8.278, 17.151], [2.886, 9.831, 20.8], [1.156, 0.45, 22.493], [9.629, 8.278, 17.042], [6.417, 9.545, 22.971], [6.389, 8.689, 18.773], [1.093, 4.587, 18.508], [10.248, 6.153, 11.598], [3.938, 10.203, 15.793], [8.243, 6.466, 17.171], [2.906, 6.978, 20.54], [0.68, 3.635, 13.639], [6.565, 7.953, 16.965], [7.55, 10.447, 12.292], [4.55, 6.267, 16.413], [5.056, 3.542, 12.463], [10.435, 7.544, 15.096], [1.558, 6.834, 13.917], [8.501, 1.927, 18.582], [6.475, 5.586, 13.364], [8.911, 6.471, 14.019], [9.715, 0.537, 16.811], [3.344, 6.308, 9.867]]}, "structure_after_r2SCAN": {"cell_angstrom": [10.5, 10.5, 30.0], "elements": "O O Si O O O O Si O O O Si O O O Si O Si Si O O O O O O O Si O Si Si O O O Si O O Si O Si O Si O O O O Si O O Si O Si O O O O Si O O Si O O Si Si O O Si Si O Si Si O O O O Hf O O O O O O O O O Hf Hf O Hf Hf O O Hf O Hf O O O Hf O Hf Hf O O O O O O Hf Hf O O O Hf Hf O O Hf O Hf O O Hf O O O Hf O O O O Hf Hf O Hf O O O Hf O O O O Hf Hf O Ba Ba Yb O O O Ba Ba O Yb O O O O Ba Ba", "tags": "10001001100001100100101100100110101011111001100111110011100001001111001122121112221222121112211211212121222122111212121122221221111222112111212111111111111111111", "positions_angstrom": [[6.324, 8.97, 10.171], [10.329, 9.98, 5.716], [3.38, 1.358, 6.419], [6.757, 5.049, 8.613], [0.982, 9.298, 10.027], [6.169, 8.656, 5.915], [4.841, 9.188, 8.098], [2.945, 7.197, 13.144], [9.865, 1.307, 13.097], [3.032, 5.545, 5.49], [8.821, 7.913, 5.792], [7.364, 7.682, 6.459], [7.902, 3.769, 6.644], [8.264, 7.182, 10.623], [3.521, 1.964, 10.886], [0.332, 0.782, 6.534], [10.494, 8.426, 7.824], [4.245, 2.026, 9.437], [10.331, 9.633, 8.913], [9.469, 2.91, 8.64], [9.747, 3.376, 11.296], [4.723, 3.605, 9.24], [5.674, 5.393, 10.838], [5.447, 0.896, 9.505], [10.488, 4.592, 6.936], [1.016, 7.548, 5.525], [8.844, 2.592, 10.144], [3.54, 8.05, 6.153], [9.413, 3.357, 7.079], [5.253, 5.049, 12.395], [0.158, 3.014, 16.274], [0.295, 0.471, 8.137], [8.756, 1.098, 10.553], [10.304, 8.426, 6.194], [3.632, 9.629, 10.358], [1.853, 0.997, 6.098], [2.182, 9.389, 11.113], [7.31, 3.237, 10.303], [4.3, 1.998, 12.413], [7.258, 4.912, 15.622], [0.516, 0.138, 13.477], [9.912, 2.078, 6.212], [6.963, 6.157, 6.155], [8.532, 3.698, 13.535], [1.161, 4.986, 9.478], [3.625, 4.202, 6.257], [1.872, 6.428, 7.656], [3.89, 8.126, 13.97], [7.748, 8.239, 9.595], [2.418, 7.844, 11.64], [6.163, 4.216, 9.828], [1.659, 10.358, 12.295], [3.558, 1.579, 8.026], [3.666, 2.724, 5.567], [5.33, 0.805, 12.576], [5.066, 9.824, 9.579], [3.845, 5.872, 12.564], [4.324, 0.111, 5.952], [2.386, 6.914, 6.172], [5.187, 4.408, 6.624], [7.48, 7.823, 8.058], [9.871, 2.966, 12.908], [4.714, 9.126, 6.496], [2.556, 3.998, 7.48], [10.161, 9.316, 13.821], [0.692, 4.519, 16.634], [7.839, 5.083, 14.152], [3.287, 2.164, 13.648], [6.7, 4.818, 7.001], [1.29, 4.928, 7.892], [10.209, 5.692, 16.253], [8.842, 9.447, 9.458], [6.28, 5.421, 24.121], [1.03, 8.175, 22.36], [2.712, 2.962, 18.464], [1.021, 5.448, 22.169], [0.907, 1.862, 18.586], [9.746, 1.589, 20.423], [4.103, 4.404, 18.294], [4.533, 8.177, 22.348], [4.532, 0.202, 22.163], [6.28, 0.171, 24.116], [2.127, 4.569, 15.857], [2.777, 5.423, 24.115], [9.782, 9.295, 22.658], [8.028, 1.458, 23.753], [2.652, 4.205, 20.454], [8.028, 6.707, 23.75], [1.038, 0.439, 20.058], [3.087, 1.535, 19.769], [1.261, 0.693, 14.799], [4.53, 1.46, 23.747], [4.528, 2.926, 22.358], [4.685, 0.342, 20.103], [6.28, 4.764, 20.454], [9.779, 7.86, 24.185], [0.93, 9.638, 18.525], [7.99, 0.545, 20.001], [6.277, 7.862, 24.172], [4.39, 5.428, 19.986], [4.529, 6.712, 23.742], [8.081, 9.634, 18.535], [6.277, 2.612, 24.182], [9.801, 6.78, 20.359], [1.025, 2.923, 22.357], [9.776, 5.418, 24.121], [8.035, 8.172, 22.36], [9.786, 8.267, 18.945], [9.775, 4.042, 22.65], [9.776, 2.61, 24.178], [4.831, 7.102, 18.923], [9.827, 4.247, 20.536], [8.151, 5.511, 20.098], [2.776, 4.043, 22.65], [9.836, 9.566, 20.522], [2.783, 7.862, 24.172], [2.71, 8.236, 18.792], [9.783, 0.17, 24.129], [9.743, 2.969, 18.896], [3.007, 2.087, 16.666], [2.777, 2.611, 24.177], [2.782, 9.295, 22.646], [8.035, 0.196, 22.172], [4.53, 5.447, 22.165], [7.769, 7.105, 18.949], [1.028, 1.459, 23.749], [2.784, 0.171, 24.114], [6.276, 9.424, 20.5], [4.644, 9.791, 18.358], [0.985, 7.125, 18.611], [1.957, 2.666, 15.041], [6.279, 4.044, 22.652], [8.026, 2.919, 22.358], [1.026, 6.709, 23.749], [6.237, 1.5, 20.028], [8.583, 4.648, 18.347], [8.027, 5.446, 22.168], [1.048, 5.699, 20.072], [2.957, 8.073, 16.869], [2.76, 9.574, 20.476], [1.025, 0.2, 22.168], [9.512, 8.122, 16.816], [6.286, 9.295, 22.647], [6.268, 8.49, 18.499], [1.008, 4.415, 18.287], [10.282, 6.022, 11.569], [3.886, 10.083, 15.7], [8.162, 6.291, 16.924], [2.77, 6.735, 20.242], [0.742, 3.501, 13.491], [6.47, 7.771, 16.684], [7.618, 10.325, 12.287], [4.466, 6.088, 16.204], [5.055, 3.47, 12.354], [10.461, 7.404, 14.998], [1.537, 6.721, 13.725], [8.395, 1.722, 18.293], [6.465, 5.491, 13.306], [8.878, 6.335, 13.977], [9.673, 0.339, 16.61], [3.435, 6.278, 9.795]]}, "run_times": ["melt and quench of 2 cells with the learned potential PET-MAD, 64 runs (161 atoms): 2,278 to 5,481 s each on 4 vCPUs (AMD EPYC, Intel Xeon).", "r²SCAN relaxation in VASP, 127 runs (161 atoms): 1,347 to 9,140 s each on 16 vCPUs (AMD EPYC, Intel Xeon).", "HSE06 single point in VASP, 4 runs (161 atoms): 1,898 to 2,344 s each on 16 vCPUs (AMD EPYC)."]}